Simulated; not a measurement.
{"formula": "CuSe", "space_group": "P6_3/mmc", "property": "the formation energy and the cohesive energy", "method": {"name": "the RPA on formation and cohesion, starting from the crystal as relaxed in r²SCAN", "program": "VASP 6.6.1", "as_run": ["VASP calculated the energy by the RPA, with exact exchange, on r²SCAN's orbitals, for the structure that r²SCAN relaxed, and moved no atom."], "by_quantity": ["formation energy, cohesive energy: RPA"], "in_general": "Exact exchange plus correlation in the random-phase approximation (RPA), on r²SCAN's orbitals, for the relaxed crystal, its elements and most free atoms, without vibrations. It takes metals and magnets. In our tests it missed 41 measured formation enthalpies by 0.05 eV per atom on average, and r²SCAN by 0.07. Twelve light insulators' cohesive energies were 0.1 to 0.4 eV per atom below the measurements in Goldzak et al. (2022). VASP gives the exchange and correlation energies. In a second check, our DFT code repeats them for the crystal and most elements, but no free atom. Our own scripts combine and extrapolate runs with several cutoffs, k-meshes, boxes and frozen cores.", "caveats": ["The error is judged from the changes with the k-mesh and from tests against a second program. The cohesive energy's error also has an allowance for the free atoms, which is largest, and partly a guess, for an open d shell. Both errors leave out the RPA's own error.", "The RPA's orbitals, r²SCAN's and not PBEsol's, were chosen here partly because they matched measured energies and volumes slightly better, in tests that may have included this crystal."]}, "notes": ["VASP calculated the energy by the RPA, with exact exchange, on r²SCAN's orbitals, for the structure that r²SCAN relaxed, and moved no atom.", "The error is judged from the changes with the k-mesh and from tests against a second program. The cohesive energy's error also has an allowance for the free atoms, which is largest, and partly a guess, for an open d shell. Both errors leave out the RPA's own error. Between two forms of one formula the elements cancel, which usually leaves an error of 0.01 to 0.025 eV per atom. The calculations went as far as 32 k-points for CuSe."], "values": {"formation_energy_by_the_RPA_in_eV_per_atom": -0.2, "cohesive_energy_by_the_RPA_in_eV_per_atom": 3.01}, "structure": {"cell": {"a": 3.985, "c": 17.352}, "sites": [["Cu", "2c", "1/3", "2/3", 0.25], ["Cu", "4f", "1/3", "2/3", 0.6078], ["Se", "2d", "1/3", "2/3", 0.75], ["Se", "4e", 0, 0, 0.0693]], "relaxed_in": "r²SCAN", "starting_structure": "a calculated one from the Materials Project"}, "notes_on_the_results": {"notes": ["Formation energy by the RPA: −0.20 ± 0.03 eV per atom, from fcc Cu (space group Fm-3m) and trigonal Se (space group P3_121), whose energies were found beforehand. Solid Cu and Se are as r²SCAN+rVV10 relaxed them.", "r²SCAN itself gives a formation energy of −0.181 eV per atom.", "Cohesive energy by the RPA: 3.01 ± 0.07 eV per atom, from free atoms, without zero-point motion. For comparison, it gives 3.26 for fcc Cu and 2.37 for trigonal Se, in eV per atom.", "r²SCAN itself gives a cohesive energy of 3.39 eV per atom. On the same structure as the RPA, exact exchange alone gives 0.7 eV per atom."], "on_the_method": {"uncertainty_of_the_calculation": {"formation energy": "0.03 eV per atom", "cohesive energy": "0.07 eV per atom"}}}, "run_times": {"this_calculation": ["Choice of k-meshes: 1 s on 4 vCPUs (Intel Xeon).", "VASP, r²SCAN ground state (12 atoms, 1,944 k-points): 14 min on 16 vCPUs (AMD EPYC).", "VASP, RPA@r²SCAN total energy with its ground state (12 atoms, 9 k-points, 540 eV cutoff, all bands, 360 eV response cutoff): 4.3 h on 32 vCPUs (AMD EPYC).", "VASP, EXX@r²SCAN energy with its ground state, 2 runs (12 atoms, 9 k-points): 1.7 to 5.2 min each on 16 vCPUs (AMD EPYC).", "VASP, RPA@r²SCAN total energy at reduced cutoffs with its ground state, 3 runs (12 atoms, 400 eV cutoff, bands to 190 eV, 130 eV response cutoff): from 9.4 min (9 k-points) to 36 min (32 k-points) on 32 vCPUs, summing to 59 min.", "Together these used 175 vCPU-hours."]}}